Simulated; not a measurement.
{"material": "amorphous Hf₀.₈Al₀.₂O₁.₉ on 3C-SiC", "family": "amorphous insulators on silicon, germanium and other cubic channels", "design": {"channel": "3C-SiC", "host": "Hf", "guest": "Al", "share": 0.2, "nitrogen": 0}, "what": "one cell of amorphous Hf₀.₈Al₀.₂O₁.₉", "formula": "Al8Hf32O76", "method": "Quenched from the melt with the learned potential PET-MAD, which also gave the vibrations, and relaxed with its cell in r²SCAN (our DFT code). The gap with vibrations is from one snapshot, so its difference from the gap at rest is noisy. A gap is at Γ. It passes over one filled level for every 20 anions, and up to as many empty ones that are spread over fewer than ten atoms. The optical permittivity is from r²SCAN in VASP.", "check_against_measurements": {"summary": "This method failed its check, against internal photoemission from one group on 12 channels and photoemission from seven groups on silicon. Between channels, a change in the insulator's conduction edge over the channel's valence edge was 0.68 eV off (root mean square), where 0.5 was allowed and predicting no change gives 0.70. A change of insulator was 0.69 eV off for electrons, against 0.64, and 0.87 for holes, against 0.92. Without silica, both were about twice as far off as predicting no change. Against internal photoemission, the conduction edges of insulators other than silica lay 0.5 eV too low on silicon, on average, and 0.5 eV too high on germanium. Barriers for holes were 0.7 eV too high on average, and Al₂O₃'s and HfO₂'s on silicon 0.9 to 2.3 eV too high. Nine of the alloy channels weren't compared, SiGe among them. The channel's gap, which the barrier for electrons subtracts, is unchecked, as are the density, the permittivity and the bonds.", "properties": {}}, "caveats": ["By our own rule, a cell is partly crystallised if its cations' strongest Bragg peak is over half a perfect crystal's. Glassy ones have 0.15 to 0.4 of it, and some lie between.", "The hybrid's gaps of these glasses can miss those of real films by about 2 eV either way. Silica's is 9.9 eV against a measured 8.9 (Afanas'ev and Stesmans, 2000)."], "quench_ps": 13.8, "partly_crystallised": false, "density_g_cm3": 7.997, "optical_permittivity_zz": 3.853, "gap_ev": {"r2scan": 4.643, "hse06": 5.745, "dielectric_dependent_pbe0": 6.592, "dielectric_dependent_pbe0_with_vibrations": 6.288}, "cations": {"Al": {"anions_around": 4.375, "median_bond_angstrom": 1.781}, "Hf": {"anions_around": 6.188, "median_bond_angstrom": 2.1}}, "largest_force_left_ev_angstrom": 0.053, "structure_from_learned_potential": {"lattice_angstrom": [[11.426, 0.0, 0.0], [0.0, 11.426, 0.0], [0.0, 0.0, 11.426]], "sites_fractional": [["O", 0.5649, 0.1254, 0.2133], ["O", 0.3854, 0.8643, 0.7424], ["O", 0.1839, 0.7209, 0.5774], ["O", 0.3489, 0.6294, 0.714], ["O", 0.9679, 0.3404, 0.5919], ["O", 0.2033, 0.8465, 0.3462], ["O", 0.2623, 0.7257, 0.9251], ["Hf", 0.9846, 0.5945, 0.8392], ["O", 0.5761, 0.5792, 0.2931], ["O", 0.9397, 0.4207, 0.3627], ["O", 0.0211, 0.0989, 0.7031], ["O", 0.8145, 0.9683, 0.4025], ["O", 0.157, 0.3055, 0.4556], ["O", 0.2785, 0.908, 0.1328], ["Hf", 0.8533, 0.291, 0.2906], ["O", 0.2074, 0.4895, 0.5962], ["Hf", 0.5038, 0.7186, 0.693], ["Hf", 0.2999, 0.385, 0.3729], ["O", 0.8038, 0.5909, 0.8132], ["O", 0.89, 0.9825, 0.8562], ["O", 0.8269, 0.8578, 0.0214], ["Hf", 0.6564, 0.8847, 0.9839], ["Hf", 0.9697, 0.0196, 0.332], ["Hf", 0.4569, 0.0063, 0.8192], ["Hf", 0.6222, 0.7483, 0.2544], ["O", 0.9207, 0.1741, 0.4298], ["Hf", 0.7377, 0.8455, 0.5116], ["O", 0.7804, 0.6704, 0.1835], ["O", 0.5926, 0.8508, 0.3967], ["Al", 0.197, 0.0349, 0.1114], ["Hf", 0.7627, 0.1161, 0.5148], ["Hf", 0.5293, 0.1873, 0.3774], ["O", 0.5622, 0.3176, 0.5237], ["O", 0.5901, 0.8587, 0.6204], ["O", 0.4301, 0.3842, 0.7222], ["O", 0.4397, 0.8015, 0.2335], ["Al", 0.1242, 0.5498, 0.2165], ["O", 0.6003, 0.6047, 0.5972], ["O", 0.181, 0.2568, 0.7212], ["O", 0.4343, 0.5653, 0.0545], ["Hf", 0.9712, 0.9295, 0.7087], ["O", 0.3894, 0.5156, 0.4652], ["Al", 0.1729, 0.8564, 0.4956], ["O", 0.229, 0.6543, 0.1675], ["O", 0.0007, 0.6851, 0.9831], ["Al", 0.9943, 0.706, 0.5875], ["O", 0.7471, 0.4943, 0.4677], ["O", 0.3119, 0.4097, 0.9291], ["O", 0.6419, 0.923, 0.1721], ["Hf", 0.4644, 0.9082, 0.4981], ["Hf", 0.0515, 0.466, 0.5016], ["Hf", 0.9246, 0.7469, 0.1212], ["Al", 0.2834, 0.7859, 0.2271], ["O", 0.5909, 0.0657, 0.4951], ["O", 0.1522, 0.5346, 0.8387], ["O", 0.4941, 0.1341, 0.7143], ["O", 0.1211, 0.4731, 0.0796], ["Hf", 0.3359, 0.2846, 0.058], ["O", 0.4907, 0.961, 0.9937], ["O", 0.1287, 0.0773, 0.2447], ["Hf", 0.5663, 0.4838, 0.4508], ["Hf", 0.2528, 0.0683, 0.3764], ["O", 0.569, 0.7198, 0.8553], ["O", 0.2927, 0.3672, 0.2008], ["O", 0.3305, 0.1181, 0.1302], ["O", 0.3498, 0.2127, 0.4075], ["Hf", 0.8453, 0.5763, 0.33], ["Al", 0.3055, 0.6164, 0.5594], ["O", 0.8311, 0.7352, 0.6156], ["O", 0.7602, 0.7212, 0.3887], ["O", 0.169, 0.5062, 0.356], ["O", 0.8513, 0.1012, 0.2056], ["O", 0.6464, 0.5096, 0.9988], ["Hf", 0.0652, 0.2069, 0.5692], ["O", 0.6741, 0.2682, 0.8725], ["Al", 0.5504, 0.6326, 0.9804], ["O", 0.0312, 0.7517, 0.7469], ["Hf", 0.7484, 0.4309, 0.8831], ["O", 0.2895, 0.9622, 0.5232], ["O", 0.6427, 0.9841, 0.8303], ["Hf", 0.918, 0.0196, 0.0345], ["O", 0.9721, 0.6247, 0.4532], ["O", 0.9753, 0.2869, 0.1695], ["O", 0.4063, 0.744, 0.5262], ["O", 0.922, 0.433, 0.9168], ["O", 0.9737, 0.9075, 0.1865], ["Hf", 0.2257, 0.7744, 0.769], ["O", 0.6971, 0.4254, 0.7149], ["O", 0.1515, 0.9381, 0.7728], ["Hf", 0.0231, 0.3266, 0.0172], ["O", 0.6011, 0.7405, 0.0722], ["Hf", 0.4505, 0.9738, 0.1661], ["O", 0.5025, 0.3678, 0.3168], ["O", 0.7405, 0.188, 0.6721], ["O", 0.7312, 0.0624, 0.0193], ["O", 0.3182, 0.0931, 0.8766], ["O", 0.1659, 0.2364, 0.9784], ["Hf", 0.1532, 0.1116, 0.8404], ["Hf", 0.5703, 0.2877, 0.6982], ["Hf", 0.7632, 0.1171, 0.8356], ["Hf", 0.7777, 0.562, 0.6329], ["O", 0.0935, 0.023, 0.9978], ["Al", 0.7007, 0.0678, 0.1736], ["O", 0.5032, 0.3153, 0.074], ["O", 0.9897, 0.6192, 0.2267], ["O", 0.021, 0.8582, 0.54], ["O", 0.7091, 0.2153, 0.3703], ["O", 0.4208, 0.0124, 0.3455], ["O", 0.82, 0.9764, 0.6214], ["Hf", 0.2643, 0.4129, 0.7512], ["Hf", 0.2609, 0.5699, 0.0016], ["O", 0.7417, 0.4111, 0.2179], ["O", 0.9169, 0.1862, 0.9452], ["Hf", 0.5737, 0.4434, 0.161], ["O", 0.9687, 0.5567, 0.6534], ["O", 0.0975, 0.0528, 0.4621]]}, "structure_after_r2scan": {"lattice_angstrom": [[11.313, -0.251, -0.249], [-0.251, 11.444, -0.124], [-0.249, -0.124, 11.469]], "sites_fractional": [["O", 0.5659, 0.1246, 0.2106], ["O", 0.3898, 0.8621, 0.7489], ["O", 0.1866, 0.7178, 0.5845], ["O", 0.3582, 0.6265, 0.7163], ["O", 0.9758, 0.3361, 0.595], ["O", 0.2052, 0.8431, 0.3529], ["O", 0.2843, 0.724, 0.9358], ["Hf", 0.9886, 0.5932, 0.8425], ["O", 0.5737, 0.5805, 0.295], ["O", 0.9324, 0.4233, 0.3659], ["O", 0.0332, 0.0938, 0.7034], ["O", 0.8159, 0.9699, 0.404], ["O", 0.1582, 0.3089, 0.4565], ["O", 0.2676, 0.9024, 0.1395], ["Hf", 0.8484, 0.2926, 0.2869], ["O", 0.2079, 0.4921, 0.5989], ["Hf", 0.5106, 0.7264, 0.6926], ["Hf", 0.2936, 0.3807, 0.3597], ["O", 0.8059, 0.5931, 0.8149], ["O", 0.8855, 0.98, 0.852], ["O", 0.8177, 0.8496, 0.0119], ["Hf", 0.6441, 0.8777, 0.9803], ["Hf", 0.9656, 0.0274, 0.3304], ["Hf", 0.4495, 0.0146, 0.8223], ["Hf", 0.6198, 0.7498, 0.2549], ["O", 0.9242, 0.1783, 0.4255], ["Hf", 0.7439, 0.8459, 0.5133], ["O", 0.7728, 0.6705, 0.1824], ["O", 0.5942, 0.8493, 0.3994], ["Al", 0.1907, 0.0278, 0.1155], ["Hf", 0.7691, 0.1202, 0.5124], ["Hf", 0.5275, 0.189, 0.3732], ["O", 0.5543, 0.3189, 0.5195], ["O", 0.5987, 0.8633, 0.6202], ["O", 0.4387, 0.3836, 0.7284], ["O", 0.4372, 0.8022, 0.2344], ["Al", 0.1161, 0.5502, 0.2135], ["O", 0.6019, 0.6103, 0.5997], ["O", 0.1925, 0.2594, 0.721], ["O", 0.4401, 0.5565, 0.0598], ["Hf", 0.9746, 0.9252, 0.712], ["O", 0.3855, 0.5139, 0.4634], ["Al", 0.1806, 0.851, 0.5031], ["O", 0.2307, 0.6496, 0.1725], ["O", 0.001, 0.6873, 0.9866], ["Al", 0.0024, 0.7049, 0.5919], ["O", 0.7442, 0.5004, 0.4686], ["O", 0.3071, 0.4095, 0.9288], ["O", 0.6392, 0.9221, 0.1722], ["Hf", 0.4719, 0.9138, 0.4977], ["Hf", 0.0507, 0.4647, 0.5025], ["Hf", 0.9165, 0.7461, 0.1185], ["Al", 0.2807, 0.7844, 0.2338], ["O", 0.5939, 0.0699, 0.4921], ["O", 0.1606, 0.548, 0.8376], ["O", 0.4837, 0.1271, 0.7018], ["O", 0.1139, 0.4767, 0.0741], ["Hf", 0.3363, 0.2712, 0.0445], ["O", 0.4818, 0.9578, 0.9935], ["O", 0.1267, 0.0737, 0.2454], ["Hf", 0.5621, 0.4852, 0.4485], ["Hf", 0.2531, 0.0593, 0.3774], ["O", 0.5757, 0.7223, 0.8598], ["O", 0.2892, 0.3568, 0.1873], ["O", 0.3275, 0.1119, 0.1293], ["O", 0.3457, 0.2115, 0.3993], ["Hf", 0.8416, 0.5782, 0.3293], ["Al", 0.3075, 0.6154, 0.5606], ["O", 0.8405, 0.7409, 0.6205], ["O", 0.7656, 0.725, 0.3874], ["O", 0.1638, 0.4995, 0.349], ["O", 0.8474, 0.1055, 0.2067], ["O", 0.6458, 0.5088, 0.9933], ["Hf", 0.0764, 0.2087, 0.5716], ["O", 0.6701, 0.2651, 0.8652], ["Al", 0.5506, 0.6275, 0.9785], ["O", 0.039, 0.751, 0.7548], ["Hf", 0.7444, 0.4322, 0.8782], ["O", 0.2969, 0.9635, 0.5274], ["O", 0.6286, 0.9849, 0.8288], ["Hf", 0.9122, 0.0139, 0.0293], ["O", 0.9775, 0.6261, 0.4553], ["O", 0.9723, 0.2947, 0.1699], ["O", 0.4064, 0.7462, 0.5305], ["O", 0.9203, 0.4294, 0.9106], ["O", 0.9642, 0.9095, 0.1829], ["Hf", 0.2322, 0.7667, 0.7809], ["O", 0.697, 0.4234, 0.7086], ["O", 0.1676, 0.9383, 0.7872], ["Hf", 0.0162, 0.3245, 0.0165], ["O", 0.5903, 0.7393, 0.075], ["Hf", 0.4467, 0.9713, 0.1643], ["O", 0.5009, 0.3673, 0.3113], ["O", 0.7395, 0.1858, 0.6704], ["O", 0.7273, 0.0551, 0.0163], ["O", 0.3323, 0.1257, 0.8905], ["O", 0.1553, 0.2385, 0.974], ["Hf", 0.161, 0.1143, 0.8413], ["Hf", 0.5675, 0.2818, 0.69], ["Hf", 0.7591, 0.1157, 0.8323], ["Hf", 0.7774, 0.5659, 0.6354], ["O", 0.0894, 0.0248, 0.9964], ["Al", 0.6972, 0.0667, 0.167], ["O", 0.505, 0.3103, 0.0687], ["O", 0.9844, 0.6208, 0.2248], ["O", 0.0316, 0.8585, 0.5507], ["O", 0.7089, 0.2245, 0.3769], ["O", 0.4224, 0.0127, 0.345], ["O", 0.8279, 0.9811, 0.6201], ["Hf", 0.2748, 0.4209, 0.752], ["Hf", 0.2633, 0.5675, 0.0079], ["O", 0.7404, 0.4162, 0.2173], ["O", 0.9053, 0.1833, 0.946], ["Hf", 0.5692, 0.4455, 0.1576], ["O", 0.9673, 0.5564, 0.6545], ["O", 0.0991, 0.056, 0.4621]]}, "run_times": ["r²SCAN and HSE06 on the channel's crystal in our DFT code (8 atoms): 9 s on 16 vCPUs (AMD EPYC).", "melt, quench and vibrations of the glass with PET-MAD, 6 runs (116 atoms): 1,861 to 2,797 s each on 4 vCPUs (AMD EPYC).", "r²SCAN relaxation of the glass in our DFT code, 6 runs (116 atoms): 190 to 754 s each on 16 vCPUs (AMD EPYC, Intel Xeon).", "levels of the glass in our DFT code, once with HSE06 and twice with dielectric-dependent PBE0, 6 runs (116 atoms): 586 to 992 s each on 16 vCPUs (AMD EPYC, Intel Xeon).", "melt and quench of the insulator on the channel with PET-MAD, 10 runs (237 atoms): 567 to 1,120 s each on 16 vCPUs (AMD EPYC, Intel Xeon).", "r²SCAN relaxation of the stack in our DFT code, 10 runs (237 atoms): 98 to 261 s each on 16 vCPUs (AMD EPYC, Intel Xeon)."]}